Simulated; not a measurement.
{"title": "Diffusion of Ti through Ru₂Al₃, by Ru vacancies", "series": ["Guests in Ru₂Al₃, on the Ru site", "Ti in intermetallic compounds, on a host atom's site"], "method": "Plane-wave PAW DFT in our DFT code, in a neutral periodic cell of the ideal crystal, of fixed size, at 0 K, with no zero-point energy or spin–orbit coupling. The learned potential PET-MAD-S 1.6 proposed starting structures, and gives none of the values. r²SCAN relaxed them with quicker settings: a 2×2×2 k-mesh, a smearing of 0.2 eV, coarser grids, larger cores for a host's late metals, and plane waves that fade out around 390 eV. r²SCAN's energies are single points at those structures, on a 5×5×5 mesh (interpolated from a coarser one) with that cutoff at 450 eV and a search for lower electronic and magnetic states, and are extrapolated from a smearing of 0.1 eV to none. PBEsol, RPBE and optB86b-vdW gave single points on the coarse mesh, with spin only where r²SCAN has moments and with those structures stretched to each one's own lattice, and take r²SCAN's correction for the mesh.", "search": "The potential found 20 forms and tried 91 paths between them. r²SCAN then made 16 relaxations, screened the saddles that could matter by single points, and made 9 climbing-image elastic bands, from bent starts. No saddle's vibrations were calculated. The search allows one vacancy, within 5.5 Å of the guest, and at most one host atom on a wrong site, so it leaves out clusters of vacancies. This is diffusion through the perfect lattice, while in a real film grain boundaries are often much faster.", "definitions": "The migration barrier is the highest saddle of the lowest path found on which the guest can travel without end, over the defect's lowest form. The pair has to travel as a whole, so the vacancy must also get round the guest, or leave it and come back. A binding energy is positive where the two attract. The activation energies are the highest saddle over the lone guest on its site, with and without the cost of making the vacancy, and hold at low temperature while few guests are paired. But where a vacancy costs less than the binding energy, most guests on these sites are paired in equilibrium, so the one with equilibrium vacancies counts from the pair, and equals the migration barrier. Clusters aren't allowed for. A guest that prefers another sort of site has to pay that difference too. A removed host atom goes to a reservoir at either of two limits. Each is where the host meets that pure element (hexagonal close-packed Ru; face-centred cubic Al) or, if that comes first, where the other element's vacancies cost nothing. Each method has its own limits, which are named as in r²SCAN. These are outer bounds, which ignore antisites, the host's other compounds and any that the guest would form. A relaxation volume is by how much the defect would swell the crystal at a fixed shape (which the bulk modulus also assumes), and directions are on the conventional cell's three axes.", "known_errors": "Against measurements, the main method's activation energies with equilibrium vacancies, taken at a pure element's chemical potential or midway between the two and not at these records' narrower limits, were 51% off on average (2.25 eV, and at worst 101% too high, for Mo in MoSi₂) for 10 cases in TiC, ZrC, NbC, NiAl, MoSi₂, TiSi₂, CoSi₂ and TiN, and 9 were too high. That misses our mark for the values. The other functionals erred alike. The cell's size and the search's limits explain a part. The rest, which wasn't tested, is probably that real samples are off stoichiometry, and diffuse by clusters of defects or along boundaries. So diffusion in a real film may be many decades faster. The barrier wasn't checked apart from the other terms. In tests, a final mesh 1.6 times as dense moved 9 barriers by 0.01 eV on average (0.4% of their size, and 0.03 eV at most), and 21 vacancies' formation energies by 0.03 eV on average (1.4% of their size, and 0.13 eV at most). Cells of twice the size moved 14 barriers by 0.09 eV on average (3.0% of their size, and 0.39 eV at most), and 12 vacancies' formation energies by 0.07 eV on average (2.3% of their size, and 0.29 eV at most). VASP in our DFT code's place moved 7 barriers by 0.01 eV on average (0.3% of their size, and 0.02 eV at most), and 4 vacancies' formation energies by 0.01 eV on average (0.3% of their size, and 0.02 eV at most). The search can miss a lower path or form. Of 53 routes that a test searched again, twice as hard and with other potentials, 4 ended with a saddle or a resting form over 0.1 eV lower, and 2 with one that much higher, by up to 23% of the barrier. Binding energies are less sure in proportion. The denser mesh moved 7 of them by 0.03 eV on average (9% of their size, and 0.06 eV at most), and the larger cells moved 10 by 0.04 eV (10%, and 0.14 eV at most).", "doubts": ["Some of these results are doubtful; see the notes after them."], "host": {"name": "Ru₂Al₃", "structure": "Os₂Al₃ type", "space_group": "I4/mmm (139)", "r²SCAN lattice constants, Å": [3.077, 3.077, 14.287], "r²SCAN bulk modulus, GPa": 194, "supercell": "125 sites, at least 13.01 Å from their images", "formation energy, eV per atom": {"r²SCAN": -0.77, "PBEsol": -0.67, "RPBE": -0.67, "optB86b-vdW": -0.67}, "r²SCAN mean Bader charges, e": {"Ru": -2.96, "Al": 1.98}, "r²SCAN chemical potentials, in eV from the pure elements'": {"Ru-rich": {"Ru": 0.0, "Al": -1.28}, "Al-rich": {"Ru": -1.91, "Al": 0.0}}}, "values": {"migration barrier, eV": {"r²SCAN": 3.18, "PBEsol": 3.19, "RPBE": 2.93, "optB86b-vdW": 3.07}, "vacancy's formation energy, eV": {"against pure Ru": {"r²SCAN": 2.63, "PBEsol": 2.42, "RPBE": 2.33, "optB86b-vdW": 2.38}, "Ru-rich": {"r²SCAN": 2.63, "PBEsol": 2.42, "RPBE": 2.33, "optB86b-vdW": 2.38}, "Al-rich": {"r²SCAN": 0.71, "PBEsol": 0.74, "RPBE": 0.64, "optB86b-vdW": 0.71}}, "activation energy with equilibrium vacancies, eV": {"Ru-rich": {"r²SCAN": 5.74, "PBEsol": 5.51, "RPBE": 5.17, "optB86b-vdW": 5.35}, "Al-rich": {"r²SCAN": 3.83, "PBEsol": 3.84, "RPBE": 3.49, "optB86b-vdW": 3.67}}, "binding energy of the lowest pair, eV": {"r²SCAN": 0.06, "PBEsol": 0.09, "RPBE": 0.09, "optB86b-vdW": 0.1}, "activation energy at a fixed concentration of vacancies, eV": {"r²SCAN": 3.11, "PBEsol": 3.1, "RPBE": 2.84, "optB86b-vdW": 2.97}, "r²SCAN binding energy of a pair 4.66 Å apart, eV": 0.01, "the path's highest hop that moves the guest": {"in which": "an atom of Al moves 2.64 Å and the guest moves 2.46 Å", "its top over the lowest pair, eV": {"r²SCAN": 1.93, "PBEsol": 1.89, "RPBE": 1.76, "optB86b-vdW": 1.86}}, "directions": "That barrier is for travel within the (0 0 1) plane or any equivalent. A vacancy that goes further than 5.5 Å from the guest wasn't tried, and might open more directions at that barrier.", "migration barrier in all three dimensions (an upper bound), eV": {"r²SCAN": 8.13, "PBEsol": 8.11, "RPBE": 7.62, "optB86b-vdW": 7.84}, "agreement": "r²SCAN, PBEsol, RPBE and optB86b-vdW put the migration barrier from 2.93 to 3.19 eV, a spread of 8% of r²SCAN's value."}, "rates": {"about": "Each is log₁₀ of a rate in s⁻¹, as ν exp(−E/kT) with that functional's energy. ν is 3.9 THz, the frequency in a sine-shaped well of the limiting hop's r²SCAN height, length and mass. That leaves out the entropy and the number of equivalent hops, which can add two or more decades, and an error of 0.1 eV is 0.75 decades at 400 °C.", "one pair's passages over the highest saddle": {"100 °C": {"r²SCAN": -30.3, "PBEsol": -30.5, "RPBE": -27.0, "optB86b-vdW": -28.9}, "400 °C": {"r²SCAN": -11.2, "PBEsol": -11.3, "RPBE": -9.3, "optB86b-vdW": -10.4}, "800 °C": {"r²SCAN": -2.3, "PBEsol": -2.4, "RPBE": -1.2, "optB86b-vdW": -1.8}}}, "the lowest form, in r²SCAN": {"form": "The guest is on a site of Ru, 0.28 Å from its centre. Empty site: Ru (4.1 Å from the guest).", "guest's nearest atoms' distances, Å": {"Ru": [2.49, 3.0, 3.04, 3.04, 3.05], "Al": [2.68, 2.68, 2.7, 2.7, 2.71, 2.71, 2.72, 2.72, 3.17]}, "guest's Bader charge, e": 1.11, "guest's Bader volume, Å³": 10.7, "guest's moment, μB": 0.0, "relaxation volume, Å³": 4.0, "atoms around the guest (x y z from it, Å)": "Ru 0.00 -0.04 -2.49; Al -1.70 1.65 -1.26; Al 1.70 1.65 -1.26; Al 1.57 1.52 1.59; Al -1.57 1.52 1.59; Al -1.68 -1.70 -1.27; Al 1.69 -1.70 -1.27; Al -1.55 -1.58 1.58; Al 1.55 -1.58 1.58; Ru 0.00 2.99 0.29; Ru -3.02 -0.03 0.29; Ru 3.02 -0.03 0.29; Ru 0.00 -3.04 0.27; Al 0.00 -0.03 3.17"}, "the highest saddle, in r²SCAN": {"on a hop in which": "an atom of Ru moves 3.09 Å", "that atom's nearest atoms' distances, Å": {"Al": [2.36, 2.37, 2.41, 2.42], "Ti": [2.86]}, "guest's nearest atoms' distances, Å": {"Al": [2.65, 2.65, 2.73, 2.73, 2.74, 2.74, 2.79, 2.79, 3.32], "Ru": [2.83, 2.86, 3.09, 3.09, 3.16]}, "guest's Bader charge, e": 1.14, "guest's Bader volume, Å³": 11.4, "guest's moment, μB": 0.0, "relaxation volume, Å³": 10.2, "atoms around the guest (x y z from it, Å)": "Al 1.90 1.53 -1.02; Al -1.90 1.53 -1.01; Al 1.57 1.40 1.74; Al -1.58 1.40 1.74; Al 1.71 -1.83 -1.11; Al -1.72 -1.83 -1.11; Al 1.51 -1.65 1.68; Al -1.51 -1.65 1.68; Ru 0.00 2.81 0.36; Ru 0.00 1.39 -2.50; Ru 3.06 -0.16 0.43; Ru -3.06 -0.16 0.43; Ru 0.00 -3.14 0.37; Al 0.00 -0.13 3.31"}, "path": {"about": "Energies here are r²SCAN's with the quicker settings, over form A, which is the lowest with the final ones. These hops can be repeated without end, and each round advances the guest by 3.08 Å along [0 1 0] on average.", "forms": {"A": {"energy, eV": 0.0, "form": "The guest is on a site of Ru, 0.28 Å from its centre. Empty site: Ru (4.1 Å from the guest)."}, "B": {"energy, eV": 0.19, "form": "The guest is on a site of Ru, 0.24 Å from its centre. Empty site: Ru (2.8 Å from the guest)."}, "C": {"energy, eV": 0.14, "form": "The guest is on a site of Al, 0.1 Å from its centre. Empty or shared site: Ru (2.6 Å from the guest). An atom of Al (2.7 Å from the guest) stands on a site of Ru."}}, "hops": [{"from": "A", "to": "B", "in which": "an atom of Ru moves 3.09 Å", "top, eV": 3.07}, {"from": "B", "to": "A", "in which": "an atom of Ru moves 3.09 Å", "top, eV": 3.07}, {"from": "A", "to": "C", "in which": "an atom of Al moves 2.64 Å and the guest moves 2.46 Å", "top, eV": 1.84}, {"from": "C", "to": "C", "in which": "an atom of Al moves 2.57 Å and an atom of Al moves 2.57 Å", "top, eV": 1.66}, {"from": "C", "to": "A", "in which": "an atom of Al moves 2.64 Å and the guest moves 2.46 Å", "top, eV": 1.84}]}, "notes_on_the_results": {"doubts": ["The final run for another saddle fell 0.16 eV into another electronic or magnetic state, and the atoms weren't relaxed again.", "A host atom's hop limits the path, and atoms can take wrong sites well under its top. Cycles with two host atoms on wrong sites weren't tried, so the barrier is an upper bound."]}, "run_times": ["r²SCAN relaxation of the perfect supercell, in our DFT code (125 atoms): 48 s on 16 vCPUs (AMD EPYC).", "r²SCAN single points at the full cutoff, on the fine mesh with a search for lower electronic states, and on the coarse mesh, in our DFT code, 11 runs (124 to 125 atoms): 29 to 50 s each on one H100.", "single points in PBEsol, RPBE, optB86b-vdW, in our DFT code, 4 runs (124 to 125 atoms): 10 to 65 s each on one H100.", "relaxations of a reference crystal or molecule in each functional, in our DFT code, 8 runs (1 to 5 atoms): 5 to 53 s each on 8 vCPUs (AMD EPYC).", "a search for forms and paths with the learned potential PET-MAD-S 1.6, which only proposes structures (124 atoms): 1,603 s on 8 vCPUs (Intel Xeon).", "a stretch of the search for the lowest path, which is many r²SCAN relaxations and elastic bands, in our DFT code (124 atoms): 217 s on one H100.", "a search for single sites' forms with the learned potential PET-MAD-S 1.6, which only proposes structures, 2 runs (124 to 125 atoms): 116 to 248 s each on 4 vCPUs (AMD EPYC, Intel Xeon).", "r²SCAN relaxations of one site, in our DFT code, 2 runs (124 to 125 atoms): 99 to 145 s each on 8 vCPUs (AMD EPYC, AMD EPYC 9755)."]}